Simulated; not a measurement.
{"formula": "Y3Pd2Si4", "space_group": "C2/m", "property": "optical response and colour of a metal", "method": {"name": "r²SCAN", "program": "dft", "known_error": "In our tests on 21 metals, its reflectance near 633 nm missed the measured one by 4 percentage points in the median, but by 19 to 28 in copper, TiN and AuAl₂, and in an earlier test by 38 in VN."}, "notes": ["The spectrum is that of independent particles, without local fields or spin–orbit coupling. The free electrons' damping isn't calculated, but taken as 0.1 eV. The transitions between bands are smeared by 0.1 eV, and their lifetimes, which would smooth peaks and dips, are left out.", "A reflectance is a flat surface's at normal incidence, and the colour is that of its mirror reflection in daylight. They and ε are means over polarisations. The film is free-standing and has that mean ε, and the sunlight is AM1.5G. The sphere is far smaller than the wavelength, and a value for a range is a mean over photon energy. The dip is the lowest clear local minimum from 390 to 750 nm, and its place is only rough.", "The lowest plasmon is taken as the first energy at which ε₁ rises through zero with an ε₂ under 2, or under 5 if that zero is sharp. The strongest peak of energy loss can lie far higher. Over 8 eV ε₁ often grazes zero, so the plasmon can be many eV wide, and another zero could have counted. Its energy hasn't been tested against measurement."], "structure": {"cell": {"a": 10.81, "b": 4.09, "c": 8.19, "beta": 102.14}, "sites": [["Y", "2a", 0, 0, 0], ["Y", "4i", 0.3359, 0, 0.3326], ["Pd", "4i", 0.3893, 0, 0.7221], ["Si", "4i", 0.0539, 0, 0.3896], ["Si", "4i", 0.2772, 0, 0.9401]], "relaxed_in": "r²SCAN", "starting_structure": "a guess, made by putting other elements into a known structure and scaling its cell"}, "values": {"unscreened_plasma_energy_of_free_electrons_eV": 3.39, "least_unscreened_plasma_energy_over_polarisations_eV": 2.38, "polarisation_of_plasmon_and_onset": "in the direction in which the crystal conducts best", "lowest_plasmon_eV": 15.29, "interband_onset_eV": null, "reflectance_percent": {"450 nm": 35, "550 nm": 47, "633 nm": 54, "650 nm": 54}, "permittivity_at_633_nm": {"ε1": -2.3, "ε2": 13}, "dip_in_reflectance": {"wavelength_nm": 440, "reflectance_percent": 35}, "interband_ε2": {"0.5 eV": 50, "0.75 eV": 36, "1 eV": 28, "1.25 eV": 27, "1.5 eV": 19, "2 eV": 13, "3 eV": 9.7, "5 eV": 9.3}, "plasmonic_quality_−ε1/ε2_at_633_nm": 0.17, "colour_CIELAB": {"L*": 74, "a*": 4, "b*": 14, "C*": 15}, "sunlight_absorbed_by_an_opaque_piece_percent": 47, "daylight_through_a_10_nm_film_percent": 39, "width_of_hyperbolic_range_eV": 0.0, "absorption_of_a_small_sphere_in_water_um2_per_um3": {"400 to 700 nm": 20, "700 to 1350 nm": 6.4}, "mean_interband_ε2_from_800_to_2500_nm": 30}, "ground_state": {"method": "r²SCAN", "program": "dft", "energy_above_hull_meV_per_atom": 20, "magnetic_order": "none"}, "notes_on_the_results": {"notes": ["The free electrons' plasma energy is 3.39 eV (4.0 along b, 3.5 at 28° from a and 2.4 at 40° from c). The plasmon is given for light polarised in the direction in which the crystal conducts best. That polarisation's ε₁ first rises through zero at 2.51 eV, but with an ε₂ of 7.1 that is too damped to count as a plasmon. The lowest zero that is sharp, or has little loss, is the plasmon at 15.29 eV.", "Up to 8 eV, the mean ε₂ of the transitions between bands has a local peak of 11 at 4.1 eV. For light polarised in the direction in which the crystal conducts best, the ε₂ of the transitions between bands is already over 1 at 0.3 eV, the lowest energy that is looked at, so no onset is given. A clear window, in which it stays under 1 just above the plasmon, is looked for only where the plasmon lies under 5 eV.", "At 633 nm, by axis, ε is −7.9 + 12i along b, −6.5 + 15i at 20° from c and 7.5 + 13i at 32° from a. Depending on the polarisation, the reflectance runs from 41 to 62%, a contrast of 21 points.", "Between 0.5 and 5 eV, a small sphere of it in water absorbs with its most prominent peak at 2.36 eV, where its cross-section for each volume is 26 μm² per μm³ and ε is −2.0 + 7.3i for the polarisation that absorbs most. By 5 eV that cross-section has risen further, to 52. The sphere's plasmon needs ε₁ near −3.5 and a small ε₂.", "From 4.71 eV to 6.68 eV, ε₁ is negative for one polarisation and positive for another, and that is the widest of several such stretches. But to count as hyperbolic it has to be larger in size than ε₂ in both, and no such range is 0.05 eV wide. Within that stretch it comes nearest at 6.00 eV, where ε is −3.0 + 7.7i at 30° from c and 1.0 + 6.1i at 43° from a."]}, "run_times": {"this_property": ["r²SCAN single point with independent-particle optics (9 atoms, 384 k-points, 120 bands, k·p interpolation between the k-points): 47 s on 16 vCPUs (AMD EPYC)."]}}